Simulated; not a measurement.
{"formula": "BaAl2Si2", "space_group": "Cmcm", "property": "phonon-limited electrical resistivity", "method": {"name": "Harmonic phonons and their coupling to the electrons by linear response in r²SCAN, without spin–orbit coupling, and then the Boltzmann equation, whose result our own script scales to the converged plasma energy", "program": "dft", "known_error": "In our tests it gave 0.35 to 1.6 times the measured resistivities of 37 compounds, and typically 0.85 times."}, "notes": ["The mesh of phonons stands for a supercell 13 Å wide. The electrons' smearing of 0.4 eV, with which the phonons were calculated, can hide a weak charge-density wave. For the sums over the Fermi surface, the phonons and their coupling were interpolated onto a much denser mesh.", "The resistivity that is given without an axis is the inverse of the conductivity's mean over directions, the mean free path is a mean too, and the plasma energy a root mean square.", "In our tests on 20 superconductors, λ in r²SCAN was typically 1.5 times the value inferred from experiment.", "The remaining notes are on the crystal's structure and ground state.", "A real form can lie above another if it is made at high pressure or temperature. DFT can also misrank two forms, as r²SCAN puts rutile above anatase, and hcp Co above bcc."], "caution": "Some of these results are doubtful; see the notes after them.", "values": {"resistivity_300K_microohm_cm": 61, "resistivity_by_axis_300K_microohm_cm": {"a": 54, "b": 47, "c": 110}, "resistivity_rise_300K_percent_per_K": 0.36, "resistivity_77K_microohm_cm": 11, "resistivity_of_8nm_wire_along_best_of_three_axes_300K_microohm_cm": 110, "current_weighted_mean_free_path_300K_nm": 13, "drude_lifetime_300K_fs": 16, "electronic_thermal_conductivity_by_wiedemann_franz_300K_W_per_m_K": 12, "plasma_energy_eV": 2.2, "plasma_energy_by_axis_eV": {"a": 2.5, "b": 2.4, "c": 1.8}, "root_mean_square_fermi_speed_1e6_m_per_s": 0.53, "states_of_both_spins_at_fermi_level_per_eV_per_atom": 0.16, "electron_phonon_coupling_lambda": 0.43, "transport_electron_phonon_coupling": 0.34, "phonon_energy_below_which_half_of_the_transport_coupling_lies_meV": 11, "phonon_energy_below_which_half_of_the_resistivity_at_77K_lies_meV": 9.7}, "structure": {"cell": {"a": 4.323, "b": 10.796, "c": 10.269}, "sites": [["Ba", "4c", 0, 0.0854, 0.25], ["Al", "8f", 0, 0.3783, 0.0338], ["Si", "8f", 0, 0.2005, 0.6331]], "relaxed_in": "r²SCAN", "starting_structure": "a calculated one from the Materials Project"}, "ground_state": {"method": "r²SCAN", "program": "dft", "energy_above_hull_meV_per_atom": 64, "magnetic_order": "none"}, "notes_on_the_results": {"notes": ["In μΩ cm, the resistivity is 1207 times the transport coupling, λ_tr, over the square of the plasma energy in eV, times 0.95 for how fully 300 K excites the phonons, and times 0.78 for the rest: the current favours the states that scatter least, and the bands change within kT of the Fermi level. The rise with temperature and the value at 77 K are by Ziman's formula, which at 77 K lay 10 to 80% above the full Boltzmann equation in our tests.", "The wire is a square one along a, the best of three directions at right angles, whose walls scatter every electron diffusely. Wires in other directions may differ: in our two tests on cubic metals, they gave up to 7% more in NiAl, and about twice as much in ReO₃.", "The mean free path isn't scaled to the converged plasma energy, and its convergence with the mesh for the Fermi surface wasn't checked. With an eighth of the points on the mesh for the Fermi surface, the resistivity comes out 3% lower, and changes by up to 3% along single directions, and the wire's differs by 2%. The full mesh's density of states is within 3% of the converged one. The phonons' own mesh wasn't refined. At q = (0, 0, 0.5), q = (0, 1, 0.5), q = (0.5, 0.5, 0) and q = (0.5, 0.5, 0.5) in the reciprocal axes of the cell that is given, where a distortion would double the primitive cell, the phonons are merely interpolated, so an instability there could be missed.", "The remaining notes are on the crystal's structure and ground state.", "The crystal lies 64 meV per atom above another structure of this formula, a measured one (COD 4308097) in space group Pnma."]}, "run_times": {"this_property": ["r²SCAN single point, 2 runs (10 atoms): 6 s (48 k-points) and 14 s (384 k-points) on 4 vCPUs (AMD EPYC).", "r²SCAN relaxation (10 atoms, 180 k-points, 2 steps): 6 s on 16 vCPUs (AMD EPYC).", "r²SCAN DFPT electron–phonon coupling with its ground state, Boltzmann resistivity and Eliashberg equations (10 atoms, 324 k-points, 12-point q-mesh, 6,144-point fine k- and q-mesh): 54 min on 60 vCPUs (Intel Xeon).", "Together these used 54 vCPU-hours."]}}